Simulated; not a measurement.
{"formula": "MnPtCuGa", "space_group": "F-43m", "property": "optical response and colour of a metal", "method": {"name": "r²SCAN", "program": "dft", "known_error": "In our tests on 21 metals, its reflectance near 633 nm missed the measured one by 4 percentage points in the median, but by 19 to 28 in copper, TiN and AuAl₂, and in an earlier test by 38 in VN."}, "notes": ["The spectrum is that of independent particles, without local fields or spin–orbit coupling. The free electrons' damping isn't calculated, but taken as 0.1 eV. The transitions between bands are smeared by 0.1 eV, and their lifetimes, which would smooth peaks and dips, are left out.", "A reflectance is a flat surface's at normal incidence, and the colour is that of its mirror reflection in daylight. They and ε are means over polarisations. The film is free-standing and has that mean ε, and the sunlight is AM1.5G. The sphere is far smaller than the wavelength, and a value for a range is a mean over photon energy. The dip is the lowest clear local minimum from 390 to 750 nm, and its place is only rough.", "r²SCAN puts the filled d bands of Cu too high, so any transitions from them begin too low, in a true metal by some tenths of an eV. These are the figures of the magnetic order that is given, and can change much with that order. The plasma energy and colour can be far off if the moments are false.", "The lowest plasmon is taken as the first energy at which ε₁ rises through zero with an ε₂ under 2, or under 5 if that zero is sharp. The strongest peak of energy loss can lie far higher. Over 8 eV ε₁ often grazes zero, so the plasmon can be many eV wide, and another zero could have counted. Its energy hasn't been tested against measurement.", "The remaining notes are on the crystal's structure and ground state.", "r²SCAN can give a metal moments that are too large, or that the real one lacks, and can choose the wrong order."], "values": {"unscreened_plasma_energy_of_free_electrons_eV": 6.81, "lowest_plasmon_eV": 14.71, "interband_onset_eV": null, "reflectance_percent": {"450 nm": 34, "550 nm": 45, "633 nm": 48, "650 nm": 49}, "permittivity_at_633_nm": {"ε1": -2.0, "ε2": 11}, "dip_in_reflectance": {"wavelength_nm": 440, "reflectance_percent": 34}, "interband_ε2": {"0.5 eV": 30, "0.75 eV": 14, "1 eV": 8.1, "1.25 eV": 8.2, "1.5 eV": 9.2, "2 eV": 10, "3 eV": 10, "5 eV": 7.2}, "plasmonic_quality_−ε1/ε2_at_633_nm": 0.19, "colour_CIELAB": {"L*": 73, "a*": -1, "b*": 11, "C*": 11}, "sunlight_absorbed_by_an_opaque_piece_percent": 39, "daylight_through_a_10_nm_film_percent": 39, "absorption_of_a_small_sphere_in_water_um2_per_um3": {"400 to 700 nm": 22, "700 to 1350 nm": 7.9}, "mean_interband_ε2_from_800_to_2500_nm": 12}, "structure": {"cell": {"a": 6.042}, "sites": [["Mn", "4a", 0, 0, 0], ["Pt", "4b", 0.5, 0.5, 0.5], ["Cu", "4c", 0.25, 0.25, 0.25], ["Ga", "4d", 0.75, 0.75, 0.75]], "relaxed_in": "r²SCAN", "starting_structure": "a calculated one from the Open Quantum Materials Database"}, "ground_state": {"method": "r²SCAN", "program": "dft", "energy_above_hull_meV_per_atom": 86, "magnetic_order": "ferromagnetic"}, "notes_on_the_results": {"notes": ["The mean ε₁ first rises through zero at 2.50 eV, but with an ε₂ of 9.0 that is too damped to count as a plasmon. The lowest zero that is sharp, or has little loss, is the plasmon at 14.71 eV.", "Up to 8 eV, the mean ε₂ of the transitions between bands has local peaks of 10 at 2.1 eV and 13 at 3.8 eV. It is already over 1 at 0.3 eV, the lowest energy that is looked at, so no onset is given. A clear window, in which it stays under 1 just above the plasmon, is looked for only where the plasmon lies under 5 eV.", "Between 0.5 and 5 eV, a small sphere of it in water absorbs with its most prominent peak at 2.60 eV, where its cross-section for each volume is 26 μm² per μm³ and ε is 0.72 + 8.6i. By 5 eV that cross-section has risen further, to 52. The sphere's plasmon needs ε₁ near −3.5 and a small ε₂."]}, "run_times": {"this_property": ["r²SCAN single point with independent-particle optics (4 atoms, 16×16×16 k-mesh, 64 bands, k·p interpolation between the k-points, spin-polarised): 1.7 min on 4 vCPUs (Intel Xeon)."]}}